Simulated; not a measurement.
{"film": "amorphous Ga–Zn oxide (Ga:Zn = 2:1)", "defect": "one added H", "method": "Plane-wave PAW DFT in VASP 6.6.1, with the potentials In_d, Ga_d_GW, Zn, O and H, at 450 eV, in a periodic amorphous cell of about 72 metal atoms, made self-consistent at the one k-point (¼, ¼, ¼). Each run begins with a rough one in PBEsol, which in a charged cell gives a BRMIX warning, as it starts from neutral atoms. Every run is a single point at a structure that r²SCAN relaxed in our DFT code, in a cell that a learned potential had quenched. A defect's structure is a minimum from a search about one site. It needn't be the lowest there, nor its charge the stable one. The cell has one defect for about 100 O, and a uniform background cancels any charge. Its O are matched to the perfect film's by the least movement, which also names any vacant site, and a distance from the defect is from the nearest of that site and its H. r²SCAN and LAK are meta-GGAs, and HSE06 is a screened hybrid. A quadrupole coupling, as NMR sees it, is C_Q = eQV_zz/h, where V_zz is the largest principal value in size of the electric field gradient at the nucleus, with the atoms at rest and no spin. η is that tensor's asymmetry, from 0 to 1, and near 1 the sign of C_Q means little. Q is 2.85783 for ²H, −25.58 for ¹⁷O, 772 for ¹¹⁵In, 107 for ⁷¹Ga and 122 for ⁶⁷Zn, in mb (Pyykkö, Mol. Phys. 116, 1328, 2018), the last good to 8%. The cores are frozen, so their polarisation is left out. The atoms described are any H, any hydroxyl's O, the nearest metal to any H on metal and, where electrons are trapped, the nearby metal or pair of metals whose spheres gain most s electrons in r²SCAN. Beside an H, those must also match the metals that hold the electrons in our DFT code. If that leaves no O or no metal, the most changed one is added, which is that within 4 Å whose 1s level the defect moves most, up or down. In, Ga and Zn count as bonded to O within 2.65, 2.35 and 2.5 Å, and to H within 2.45, 2.2 and 2.25, and H to O within 1.3.", "film's_making": "The film is modelled by 8 cubic, periodic and stoichiometric cells of 168 atoms, with no surface and no hydrogen of their own. A learned potential cooled each from a melt, at 10 K/ps from 1,900 to 700 K, at no pressure. r²SCAN relaxed the cells to zero pressure, though a cube keeps a shear stress of about 1 GPa, and aged them: it put a vacancy (neutral, and +2) or a proton at each O, or a hydride beside each metal atom, relaxed, undid that and relaxed again, and kept any form that was over 0.04 eV lower with no O–O or metal–metal bond. A wider search can still find lower ones. A sputtered or ALD film isn't made so, and its structure may differ.", "known_errors": "Against PySCF's r²SCAN with all electrons in 11 small molecules, the gradients at In, Ga and Zn were on average 10 to 12% too small with the usual potentials, and 2 to 4% with semicore ones, which free the next s and p shells. With either they were about 4% too small at O, and 3% too large at H. In four cells of amorphous InGaZnO₄, semicore potentials raised In's by 10%, Ga's by 9% and Zn's by 4%. No value here is corrected for that. In five defects' cells with the usual potentials, a cutoff of 600 eV or four k-points moved an element's in r²SCAN by under 1% on average. No larger cell was tried, and no second code has repeated a film.", "lab_check": "Against seven measured couplings of Zn, Ga and O in crystalline oxides and hydroxides, r²SCAN's median miss was 20%, which misses our bar of 15%, LAK's 20% and HSE06's 18%. r²SCAN's were 20 to 26% too small at three Ga, 43% at the one Zn, and up to 17% too large at three O. With semicore potentials, which we tried afterwards, its median miss was 18%. We found none at In or H, or in a film.", "series": "Quadrupole couplings: added H atoms in amorphous Ga–Zn oxide (Ga:Zn = 2:1)", "cell": {"name": "cell 7, site 88", "atoms_with_no_defect": "Ga48 Zn24 O96", "side_Å": 12.9, "film's_density_g/cm³": 5.08}, "charge": "−1", "hydrogen_is": "H on metal", "atoms_within_4_Å_of_the_defect_or_described_below,_by_their_numbers_in_this_cell,_xyz_in_Å": "H 168: 0.00 0.00 0.00; Ga 29: 0.17 1.56 -0.04; O 160: -1.57 -0.87 -1.76; Ga 34: -0.12 -0.19 -2.54; O 88: 1.92 1.59 0.69; O 153: -1.61 1.90 0.81; O 82: -0.21 1.63 -2.05; O 152: -0.46 -0.06 2.75; O 103: 1.92 -1.35 1.52; O 98: 1.45 -1.05 -2.20; Ga 43: -2.06 0.50 1.95; Ga 46: 0.41 -1.69 2.40; O 99: -2.94 -0.73 0.92; Ga 31: 2.53 0.34 1.88; O 101: -0.81 -2.82 1.63; O 85: 0.25 3.54 -0.05; Ga 45: -2.45 -2.47 0.80; Zn 48: -2.37 2.08 -2.00; O 109: 1.35 -3.58 -0.70; Zn 66: 2.85 -2.67 0.29; Zn 56: 3.28 -0.32 -2.26; Ga 47: 1.46 -2.86 -2.38", "about_this_form": ["This form came from a search for H on metal, which usually isn't the lowest at this charge: in r²SCAN a hydroxyl beside a metal–metal bond is often lower."], "nuclei": [{"nucleus": "²H of atom 168", "is": "an H on metal", "neighbours_(and_how_many_O_each_metal_has)": "Ga at 1.57 Å (4 O); nearest O at 2.52 and 2.59 Å", "C_Q_MHz": {"r²SCAN": 0.068, "LAK": 0.071, "HSE06": 0.069}, "η": {"r²SCAN": 0.15, "LAK": 0.16, "HSE06": 0.15}}, {"nucleus": "¹⁷O of atom 153", "is": "the most changed O within 4 Å", "neighbours_(and_how_many_O_each_metal_has)": "Ga at 1.85 Å (4 O), Ga at 1.91 Å (5 O), Ga at 2.00 Å (4 O)", "from_the_defect_Å": 2.62, "in_the_perfect_film": "Ga at 1.89 Å (4 O), Ga at 1.90 Å (4 O), Ga at 2.00 Å (5 O)", "moved_from_there_Å": 0.19, "in_the_perfect_film_in_r²SCAN": {"C_Q_MHz": 5.7, "η": 0.56}, "C_Q_MHz": {"r²SCAN": 4.65, "LAK": -4.36, "HSE06": -4.83}, "η": {"r²SCAN": 1.0, "LAK": 1.0, "HSE06": 1.0}}, {"nucleus": "⁷¹Ga of atom 29", "is": "the nearest metal to an H on metal", "neighbours": "O at 1.90, 1.98, 2.00 and 2.04 Å; H at 1.57 Å; nearest metal Ga at 2.89 Å", "from_the_defect_Å": 1.57, "in_the_perfect_film": "O at 1.79, 1.87, 1.89 and 1.89 Å; nearest metal Ga at 2.75 Å", "moved_from_there_Å": 0.41, "in_the_perfect_film_in_r²SCAN": {"C_Q_MHz": -14.1, "η": 0.67}, "C_Q_MHz": {"r²SCAN": -33.4, "LAK": -33.5, "HSE06": -34.6}, "η": {"r²SCAN": 0.81, "LAK": 0.81, "HSE06": 0.81}}], "other_atoms_within_4_Å": {"columns": "the atom (and its neighbours), its distance from the defect in Å, C_Q in MHz in the perfect film in r²SCAN, the same here in r²SCAN, LAK and HSE06, and η here in r²SCAN", "rows": ["O 160 (Ga2) 2.51 -5.15 -5.33 -4.95 -5.60 0.53", "Ga 34 (4 O) 2.55 -18.1 -17.6 -17.7 -18.3 0.71", "O 88 (Ga2Zn) 2.59 5.77 4.89 4.63 5.06 0.46", "O 82 (Ga3Zn) 2.62 3.44 2.02 1.86 2.16 0.52", "O 152 (Ga3) 2.79 5.66 5.87 5.55 6.03 0.11", "O 103 (Ga2Zn) 2.80 5.70 5.95 5.55 6.14 0.49", "O 98 (Ga2Zn) 2.83 5.80 6.06 5.70 6.23 0.34", "Ga 43 (4 O) 2.88 15.4 13.1 13.0 13.5 0.37", "Ga 46 (4 O) 2.96 -18.7 -18.8 -18.7 -19.5 0.31", "O 99 (Ga2Zn) 3.16 6.73 6.66 6.22 6.82 0.41", "Ga 31 (4 O) 3.17 19.9 18.3 18.2 18.8 0.70", "O 101 (Ga3) 3.36 6.06 6.09 5.73 6.26 0.33", "O 85 (Ga3) 3.55 5.88 5.98 5.70 6.11 0.68", "Ga 45 (4 O) 3.57 -14.5 -17.0 -16.9 -17.8 0.43", "Zn 48 (4 O) 3.74 34.8 28.5 29.0 28.8 0.89", "O 109 (Ga2Zn) 3.89 5.08 5.17 4.85 5.31 0.82", "Zn 66 (5 O) 3.91 17.0 16.6 17.1 16.6 0.52", "Zn 56 (4 O) 3.99 24.8 26.4 26.9 26.7 0.05", "Ga 47 (4 O) 3.99 13.5 13.6 13.6 14.2 0.78"]}, "run_times": ["r²SCAN ground state, with core levels and field gradients, in VASP, 2 runs (168 to 169 atoms): 565 to 568 s each on 16 vCPUs (AMD EPYC).", "LAK ground state, with core levels and field gradients, in VASP (169 atoms): 347 s on 16 vCPUs (AMD EPYC).", "HSE06 ground state, with core levels and field gradients, in VASP (169 atoms): 4,541 s on 16 vCPUs (AMD EPYC)."]}